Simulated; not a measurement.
{"formula": "Ba3B6O11(OH)2", "space_group": "Pc", "property": "infrared spectrum", "method": {"name": "r²SCAN, from the harmonic vibrations at Γ and the Born charges", "program": "dft", "known_error": "In our tests of r²SCAN on 200 measured infrared and Raman lines of 41 crystals, half of the frequencies were within 1.6% and nine in ten within 7%, soft ones worst, but no intensity was compared with a measurement."}, "notes": ["By symmetry, the optical modes are 70A′ + 71A″, seen in both Raman and infrared spectra.", "Only a few kinds of bond are examined in naming a mode's motion, so it may also stretch others.", "The lines are at their harmonic, transverse frequencies. Stability away from Γ wasn't calculated. Intensities are areas, averaged over directions and for a mole of the formula as it's written. A relative one has the largest as 100. Brackets give the direction of the field that is absorbed. Only the main shares of the kinetic energy are given.", "Harmonic stretches of bonds to H lie several per cent above the real ones.", "The remaining notes are on the crystal's structure and ground state.", "The gap in r²SCAN is typically 20 to 30% too narrow, by our tests."], "structure": {"cell": {"a": 6.97, "b": 7.031, "c": 11.327, "beta": 90.2}, "sites": [["Ba", "2a", 0, 0.1451, 0], ["Ba", "2a", 0.2991, 0.2489, 0.673], ["Ba", "2a", 0.6217, 0.2318, 0.2899], ["H", "2a", 0.6217, 0.0653, 0.5855], ["H", "2a", 0.8641, 0.3762, 0.8223], ["B", "2a", 0.1699, 0.2573, 0.2894], ["B", "2a", 0.3118, 0.4958, 0.9304], ["B", "2a", 0.4893, 0.185, 0.9715], ["B", "2a", 0.6519, 0.4942, 0.0293], ["B", "2a", 0.8049, 0.2598, 0.6633], ["B", "2a", 0.9773, 0.3542, 0.4713], ["O", "2a", 0.0181, 0.2283, 0.3667], ["O", "2a", 0.1398, 0.4782, 0.5], ["O", "2a", 0.2106, 0.1375, 0.2011], ["O", "2a", 0.2852, 0.4189, 0.3098], ["O", "2a", 0.346, 0.2884, 0.9129], ["O", "2a", 0.4758, 0.4167, 0.4868], ["O", "2a", 0.494, 0.0041, 0.4645], ["O", "2a", 0.6261, 0.2838, 0.0374], ["O", "2a", 0.6713, 0.0932, 0.6664], ["O", "2a", 0.702, 0.4391, 0.6474], ["O", "2a", 0.8082, 0.4692, 0.4442], ["O", "2a", 0.9079, 0.2651, 0.7778], ["O", "2a", 0.9426, 0.2223, 0.5685]], "relaxed_in": "r²SCAN", "starting_structure": "a measured one from the Crystallography Open Database"}, "values": {"infrared_active_lines": 141, "strongest_line_cm-1": 1020, "its_intensity_km_per_mol": 2436, "total_intensity_km_per_mol": 21406, "highest_polar_longitudinal_frequency_cm-1": 3437, "lines": [{"frequency_cm-1": 53, "symmetry": "A″ (∥ b)", "relative_intensity": 0, "raman_active": true, "kinetic_energy": "Ba 77%, O 18%"}, {"frequency_cm-1": 59, "symmetry": "A′ (⊥ b)", "relative_intensity": 1, "raman_active": true, "kinetic_energy": "Ba 77%, O 21%"}, {"frequency_cm-1": 62, "symmetry": "A″ (∥ b)", "relative_intensity": 0, "raman_active": true, "kinetic_energy": "Ba 83%, O 15%"}, {"frequency_cm-1": 65, "symmetry": "A′ (⊥ b)", "relative_intensity": 0, "raman_active": true, "kinetic_energy": "Ba 52%, O 41%"}, {"frequency_cm-1": 68, "symmetry": "A′ (⊥ b)", "relative_intensity": 0, "raman_active": true, "kinetic_energy": "Ba 81%, O 16%"}, {"frequency_cm-1": 71, "symmetry": "A″ (∥ b)", "relative_intensity": 0, "raman_active": true, "kinetic_energy": "Ba 68%, O 28%"}, {"frequency_cm-1": 78, "symmetry": "A″ (∥ b)", "relative_intensity": 0, "raman_active": true, "kinetic_energy": "Ba 67%, O 28%"}, {"frequency_cm-1": 87, "symmetry": "A′ (⊥ b)", "relative_intensity": 0, "raman_active": true, "kinetic_energy": "Ba 92%"}, {"frequency_cm-1": 87, "symmetry": "A″ (∥ b)", "relative_intensity": 2, "raman_active": true, "kinetic_energy": "Ba 69%, O 26%"}, {"frequency_cm-1": 89, "symmetry": "A′ (⊥ b)", "relative_intensity": 0, "raman_active": true, "kinetic_energy": "Ba 90%"}, {"frequency_cm-1": 96, "symmetry": "A″ (∥ b)", "relative_intensity": 0, "raman_active": true, "kinetic_energy": "Ba 95%"}, {"frequency_cm-1": 99, "symmetry": "A′ (⊥ b)", "relative_intensity": 0, "raman_active": true, "kinetic_energy": "Ba 77%, O 18%"}, {"frequency_cm-1": 106, "symmetry": "A″ (∥ b)", "relative_intensity": 0, "raman_active": true, "kinetic_energy": "Ba 90%"}, {"frequency_cm-1": 107, "symmetry": "A′ (⊥ b)", "relative_intensity": 4, "raman_active": true, "kinetic_energy": "O 52%, Ba 39%"}, {"frequency_cm-1": 111, "symmetry": "A″ (∥ b)", "relative_intensity": 2, "raman_active": true, "kinetic_energy": "O 49%, Ba 43%"}, {"frequency_cm-1": 112, "symmetry": "A′ (⊥ b)", "relative_intensity": 0, "raman_active": true, "kinetic_energy": "Ba 91%"}, {"frequency_cm-1": 118, "symmetry": "A″ (∥ b)", "relative_intensity": 0, "raman_active": true, "kinetic_energy": "Ba 73%, O 24%"}, {"frequency_cm-1": 127, "symmetry": "A′ (⊥ b)", "relative_intensity": 4, "raman_active": true, "kinetic_energy": "Ba 47%, O 47%"}, {"frequency_cm-1": 134, "symmetry": "A″ (∥ b)", "relative_intensity": 0, "raman_active": true, "kinetic_energy": "Ba 59%, O 34%"}, {"frequency_cm-1": 139, "symmetry": "A′ (⊥ b)", "relative_intensity": 6, "raman_active": true, "kinetic_energy": "O 61%, Ba 26%"}, {"frequency_cm-1": 144, "symmetry": "A″ (∥ b)", "relative_intensity": 0, "raman_active": true, "kinetic_energy": "O 68%, Ba 18%"}, {"frequency_cm-1": 147, "symmetry": "A′ (⊥ b)", "relative_intensity": 3, "raman_active": true, "kinetic_energy": "O 62%, Ba 25%"}, {"frequency_cm-1": 148, "symmetry": "A″ (∥ b)", "relative_intensity": 2, "raman_active": true, "kinetic_energy": "O 54%, Ba 33%"}, {"frequency_cm-1": 154, "symmetry": "A′ (⊥ b)", "relative_intensity": 2, "raman_active": true, "kinetic_energy": "O 70%, Ba 20%"}, {"frequency_cm-1": 164, "symmetry": "A″ (∥ b)", "relative_intensity": 8, "raman_active": true, "kinetic_energy": "O 69%, Ba 18%"}, {"frequency_cm-1": 165, "symmetry": "A′ (⊥ b)", "relative_intensity": 6, "raman_active": true, "kinetic_energy": "O 68%, Ba 21%"}, {"frequency_cm-1": 168, "symmetry": "A″ (∥ b)", "relative_intensity": 0, "raman_active": true, "kinetic_energy": "O 81%"}, {"frequency_cm-1": 169, "symmetry": "A′ (⊥ b)", "relative_intensity": 7, "raman_active": true, "kinetic_energy": "O 77%"}, {"frequency_cm-1": 174, "symmetry": "A″ (∥ b)", "relative_intensity": 0, "raman_active": true, "kinetic_energy": "O 81%"}, {"frequency_cm-1": 180, "symmetry": "A″ (∥ b)", "relative_intensity": 0, "raman_active": true, "kinetic_energy": "O 84%"}, {"frequency_cm-1": 182, "symmetry": "A″ (∥ b)", "relative_intensity": 1, "raman_active": true, "kinetic_energy": "O 82%"}, {"frequency_cm-1": 183, "symmetry": "A′ (⊥ b)", "relative_intensity": 3, "raman_active": true, "kinetic_energy": "O 77%"}, {"frequency_cm-1": 187, "symmetry": "A′ (⊥ b)", "relative_intensity": 2, "raman_active": true, "kinetic_energy": "O 83%"}, {"frequency_cm-1": 200, "symmetry": "A′ (⊥ b)", "relative_intensity": 0, "raman_active": true, "kinetic_energy": "O 93%"}, {"frequency_cm-1": 208, "symmetry": "A″ (∥ b)", "relative_intensity": 0, "raman_active": true, "kinetic_energy": "O 85%"}, {"frequency_cm-1": 258, "symmetry": "A′ (⊥ b)", "relative_intensity": 0, "raman_active": true, "kinetic_energy": "O 88%"}, {"frequency_cm-1": 262, "symmetry": "A″ (∥ b)", "relative_intensity": 0, "raman_active": true, "kinetic_energy": "O 88%"}, {"frequency_cm-1": 269, "symmetry": "A″ (∥ b)", "relative_intensity": 0, "raman_active": true, "kinetic_energy": "O 87%"}, {"frequency_cm-1": 270, "symmetry": "A′ (⊥ b)", "relative_intensity": 0, "raman_active": true, "kinetic_energy": "O 87%"}, {"frequency_cm-1": 296, "symmetry": "A′ (⊥ b)", "relative_intensity": 0, "raman_active": true, "kinetic_energy": "O 94%"}, {"frequency_cm-1": 297, "symmetry": "A″ (∥ b)", "relative_intensity": 0, "raman_active": true, "kinetic_energy": "O 93%"}, {"frequency_cm-1": 302, "symmetry": "A′ (⊥ b)", "relative_intensity": 0, "raman_active": true, "kinetic_energy": "O 89%"}, {"frequency_cm-1": 305, "symmetry": "A″ (∥ b)", "relative_intensity": 0, "raman_active": true, "kinetic_energy": "O 88%"}, {"frequency_cm-1": 328, "symmetry": "A″ (∥ b)", "relative_intensity": 0, "raman_active": true, "kinetic_energy": "O 86%"}, {"frequency_cm-1": 332, "symmetry": "A′ (⊥ b)", "relative_intensity": 0, "raman_active": true, "kinetic_energy": "O 85%"}, {"frequency_cm-1": 333, "symmetry": "A″ (∥ b)", "relative_intensity": 0, "raman_active": true, "kinetic_energy": "O 84%"}, {"frequency_cm-1": 336, "symmetry": "A′ (⊥ b)", "relative_intensity": 0, "raman_active": true, "kinetic_energy": "O 85%"}, {"frequency_cm-1": 355, "symmetry": "A″ (∥ b)", "relative_intensity": 0, "raman_active": true, "kinetic_energy": "O 92%"}, {"frequency_cm-1": 357, "symmetry": "A′ (⊥ b)", "relative_intensity": 0, "raman_active": true, "kinetic_energy": "O 91%"}, {"frequency_cm-1": 365, "symmetry": "A″ (∥ b)", "relative_intensity": 0, "raman_active": true, "kinetic_energy": "O 90%"}, {"frequency_cm-1": 370, "symmetry": "A′ (⊥ b)", "relative_intensity": 0, "raman_active": true, "kinetic_energy": "O 92%"}, {"frequency_cm-1": 386, "symmetry": "A′ (⊥ b)", "relative_intensity": 0, "raman_active": true, "kinetic_energy": "O 92%"}, {"frequency_cm-1": 389, "symmetry": "A′ (⊥ b)", "relative_intensity": 1, "raman_active": true, "kinetic_energy": "O 93%"}, {"frequency_cm-1": 392, "symmetry": "A″ (∥ b)", "relative_intensity": 0, "raman_active": true, "kinetic_energy": "O 94%"}, {"frequency_cm-1": 396, "symmetry": "A″ (∥ b)", "relative_intensity": 0, "raman_active": true, "kinetic_energy": "O 91%"}, {"frequency_cm-1": 426, "symmetry": "A′ (⊥ b)", "relative_intensity": 0, "raman_active": true, "kinetic_energy": "O 95%"}, {"frequency_cm-1": 426, "symmetry": "A″ (∥ b)", "relative_intensity": 0, "raman_active": true, "kinetic_energy": "O 94%"}, {"frequency_cm-1": 459, "symmetry": "A″ (∥ b)", "relative_intensity": 0, "raman_active": true, "kinetic_energy": "O 85%"}, {"frequency_cm-1": 465, "symmetry": "A′ (⊥ b)", "relative_intensity": 0, "raman_active": true, "kinetic_energy": "O 81%, B 19%"}, {"frequency_cm-1": 472, "symmetry": "A″ (∥ b)", "relative_intensity": 0, "raman_active": true, "kinetic_energy": "O 88%"}, {"frequency_cm-1": 473, "symmetry": "A′ (⊥ b)", "relative_intensity": 0, "raman_active": true, "kinetic_energy": "O 90%"}, {"frequency_cm-1": 486, "symmetry": "A″ (∥ b)", "relative_intensity": 0, "raman_active": true, "kinetic_energy": "O 89%"}, {"frequency_cm-1": 486, "symmetry": "A′ (⊥ b)", "relative_intensity": 0, "raman_active": true, "kinetic_energy": "O 89%"}, {"frequency_cm-1": 491, "symmetry": "A″ (∥ b)", "relative_intensity": 0, "raman_active": true, "kinetic_energy": "O 91%"}, {"frequency_cm-1": 492, "symmetry": "A′ (⊥ b)", "relative_intensity": 0, "raman_active": true, "kinetic_energy": "O 95%"}, {"frequency_cm-1": 547, "symmetry": "A″ (∥ b)", "relative_intensity": 0, "raman_active": true, "kinetic_energy": "O 83%", "motion": "shifts OH groups"}, {"frequency_cm-1": 553, "symmetry": "A′ (⊥ b)", "relative_intensity": 0, "raman_active": true, "kinetic_energy": "O 82%"}, {"frequency_cm-1": 556, "symmetry": "A″ (∥ b)", "relative_intensity": 0, "raman_active": true, "kinetic_energy": "O 83%, B 16%"}, {"frequency_cm-1": 558, "symmetry": "A′ (⊥ b)", "relative_intensity": 3, "raman_active": true, "kinetic_energy": "O 81%, B 17%"}, {"frequency_cm-1": 568, "symmetry": "A′ (⊥ b)", "relative_intensity": 6, "raman_active": true, "kinetic_energy": "O 77%, B 22%"}, {"frequency_cm-1": 569, "symmetry": "A″ (∥ b)", "relative_intensity": 0, "raman_active": true, "kinetic_energy": "O 76%, B 24%"}, {"frequency_cm-1": 617, "symmetry": "A′ (⊥ b)", "relative_intensity": 0, "raman_active": true, "kinetic_energy": "O 58%, B 39%"}, {"frequency_cm-1": 618, "symmetry": "A″ (∥ b)", "relative_intensity": 0, "raman_active": true, "kinetic_energy": "O 61%, B 38%"}, {"frequency_cm-1": 628, "symmetry": "A′ (⊥ b)", "relative_intensity": 0, "raman_active": true, "kinetic_energy": "O 56%, B 38%"}, {"frequency_cm-1": 635, "symmetry": "A″ (∥ b)", "relative_intensity": 0, "raman_active": true, "kinetic_energy": "O 60%, B 38%"}, {"frequency_cm-1": 646, "symmetry": "A′ (⊥ b)", "relative_intensity": 1, "raman_active": true, "kinetic_energy": "O 63%, B 36%"}, {"frequency_cm-1": 646, "symmetry": "A″ (∥ b)", "relative_intensity": 0, "raman_active": true, "kinetic_energy": "O 61%, B 37%"}, {"frequency_cm-1": 694, "symmetry": "A′ (⊥ b)", "relative_intensity": 4, "raman_active": true, "kinetic_energy": "O 75%, B 23%"}, {"frequency_cm-1": 698, "symmetry": "A″ (∥ b)", "relative_intensity": 0, "raman_active": true, "kinetic_energy": "O 72%, B 28%"}, {"frequency_cm-1": 701, "symmetry": "A′ (⊥ b)", "relative_intensity": 1, "raman_active": true, "kinetic_energy": "O 75%, B 21%"}, {"frequency_cm-1": 705, "symmetry": "A″ (∥ b)", "relative_intensity": 0, "raman_active": true, "kinetic_energy": "B 46%, O 45%"}, {"frequency_cm-1": 708, "symmetry": "A′ (⊥ b)", "relative_intensity": 3, "raman_active": true, "kinetic_energy": "B 56%, O 39%"}, {"frequency_cm-1": 710, "symmetry": "A″ (∥ b)", "relative_intensity": 0, "raman_active": true, "kinetic_energy": "O 74%, B 24%"}, {"frequency_cm-1": 719, "symmetry": "A′ (⊥ b)", "relative_intensity": 0, "raman_active": true, "kinetic_energy": "O 88%"}, {"frequency_cm-1": 720, "symmetry": "A″ (∥ b)", "relative_intensity": 4, "raman_active": true, "kinetic_energy": "O 90%"}, {"frequency_cm-1": 729, "symmetry": "A″ (∥ b)", "relative_intensity": 0, "raman_active": true, "kinetic_energy": "B 47%, O 40%"}, {"frequency_cm-1": 730, "symmetry": "A′ (⊥ b)", "relative_intensity": 2, "raman_active": true, "kinetic_energy": "B 50%, O 42%"}, {"frequency_cm-1": 745, "symmetry": "A′ (⊥ b)", "relative_intensity": 11, "raman_active": true, "kinetic_energy": "O 68%, B 27%"}, {"frequency_cm-1": 747, "symmetry": "A″ (∥ b)", "relative_intensity": 2, "raman_active": true, "kinetic_energy": "O 49%, H 28%, B 23%"}, {"frequency_cm-1": 759, "symmetry": "A″ (∥ b)", "relative_intensity": 2, "raman_active": true, "kinetic_energy": "O 39%, H 36%, B 25%"}, {"frequency_cm-1": 764, "symmetry": "A′ (⊥ b)", "relative_intensity": 6, "raman_active": true, "kinetic_energy": "H 55%, O 30%, B 15%", "motion": "turns OH groups"}, {"frequency_cm-1": 775, "symmetry": "A′ (⊥ b)", "relative_intensity": 2, "raman_active": true, "kinetic_energy": "O 60%, B 33%"}, {"frequency_cm-1": 775, "symmetry": "A″ (∥ b)", "relative_intensity": 5, "raman_active": true, "kinetic_energy": "O 64%, B 33%"}, {"frequency_cm-1": 829, "symmetry": "A′ (⊥ b)", "relative_intensity": 8, "raman_active": true, "kinetic_energy": "O 60%, B 39%", "motion": "stretches B–O"}, {"frequency_cm-1": 830, "symmetry": "A″ (∥ b)", "relative_intensity": 3, "raman_active": true, "kinetic_energy": "O 61%, B 38%", "motion": "stretches B–O"}, {"frequency_cm-1": 881, "symmetry": "A′ (⊥ b)", "relative_intensity": 9, "raman_active": true, "kinetic_energy": "B 54%, O 45%", "motion": "stretches B–O"}, {"frequency_cm-1": 882, "symmetry": "A″ (∥ b)", "relative_intensity": 0, "raman_active": true, "kinetic_energy": "B 55%, O 45%", "motion": "stretches B–O"}, {"frequency_cm-1": 898, "symmetry": "A″ (∥ b)", "relative_intensity": 2, "raman_active": true, "kinetic_energy": "B 54%, O 45%", "motion": "stretches B–O"}, {"frequency_cm-1": 901, "symmetry": "A′ (⊥ b)", "relative_intensity": 53, "raman_active": true, "kinetic_energy": "B 55%, O 45%", "motion": "stretches B–O"}, {"frequency_cm-1": 907, "symmetry": "A′ (⊥ b)", "relative_intensity": 0, "raman_active": true, "kinetic_energy": "O 56%, B 42%", "motion": "stretches B–O"}, {"frequency_cm-1": 916, "symmetry": "A″ (∥ b)", "relative_intensity": 3, "raman_active": true, "kinetic_energy": "O 59%, B 37%", "motion": "stretches B–O"}, {"frequency_cm-1": 922, "symmetry": "A′ (⊥ b)", "relative_intensity": 1, "raman_active": true, "kinetic_energy": "B 61%, O 38%", "motion": "stretches B–O"}, {"frequency_cm-1": 928, "symmetry": "A″ (∥ b)", "relative_intensity": 4, "raman_active": true, "kinetic_energy": "B 54%, O 44%", "motion": "stretches B–O"}, {"frequency_cm-1": 937, "symmetry": "A′ (⊥ b)", "relative_intensity": 55, "raman_active": true, "kinetic_energy": "B 56%, O 43%", "motion": "stretches B–O"}, {"frequency_cm-1": 938, "symmetry": "A″ (∥ b)", "relative_intensity": 26, "raman_active": true, "kinetic_energy": "B 60%, O 39%", "motion": "stretches B–O"}, {"frequency_cm-1": 943, "symmetry": "A″ (∥ b)", "relative_intensity": 0, "raman_active": true, "kinetic_energy": "O 58%, B 42%", "motion": "stretches B–O"}, {"frequency_cm-1": 944, "symmetry": "A′ (⊥ b)", "relative_intensity": 53, "raman_active": true, "kinetic_energy": "O 55%, B 43%", "motion": "stretches B–O"}, {"frequency_cm-1": 965, "symmetry": "A′ (⊥ b)", "relative_intensity": 44, "raman_active": true, "kinetic_energy": "B 54%, O 45%", "motion": "stretches B–O"}, {"frequency_cm-1": 975, "symmetry": "A″ (∥ b)", "relative_intensity": 0, "raman_active": true, "kinetic_energy": "O 63%, B 37%", "motion": "stretches B–O"}, {"frequency_cm-1": 986, "symmetry": "A″ (∥ b)", "relative_intensity": 3, "raman_active": true, "kinetic_energy": "B 67%, O 29%", "motion": "stretches B–O"}, {"frequency_cm-1": 991, "symmetry": "A′ (⊥ b)", "relative_intensity": 46, "raman_active": true, "kinetic_energy": "O 52%, B 45%", "motion": "stretches B–O"}, {"frequency_cm-1": 1004, "symmetry": "A′ (⊥ b)", "relative_intensity": 17, "raman_active": true, "kinetic_energy": "B 59%, O 39%", "motion": "stretches B–O"}, {"frequency_cm-1": 1020, "symmetry": "A″ (∥ b)", "relative_intensity": 100, "raman_active": true, "kinetic_energy": "B 67%, O 30%", "motion": "stretches B–O"}, {"frequency_cm-1": 1023, "symmetry": "A′ (⊥ b)", "relative_intensity": 6, "raman_active": true, "kinetic_energy": "B 56%, O 36%", "motion": "stretches B–O"}, {"frequency_cm-1": 1041, "symmetry": "A′ (⊥ b)", "relative_intensity": 9, "raman_active": true, "kinetic_energy": "B 52%, O 33%", "motion": "stretches B–O"}, {"frequency_cm-1": 1042, "symmetry": "A″ (∥ b)", "relative_intensity": 7, "raman_active": true, "kinetic_energy": "B 41%, O 34%, H 24%", "motion": "stretches B–O"}, {"frequency_cm-1": 1053, "symmetry": "A″ (∥ b)", "relative_intensity": 0, "raman_active": true, "kinetic_energy": "B 50%, O 36%", "motion": "stretches B–O"}, {"frequency_cm-1": 1054, "symmetry": "A′ (⊥ b)", "relative_intensity": 12, "raman_active": true, "kinetic_energy": "B 54%, O 24%, H 22%", "motion": "stretches B–O"}, {"frequency_cm-1": 1067, "symmetry": "A″ (∥ b)", "relative_intensity": 3, "raman_active": true, "kinetic_energy": "B 70%, O 26%", "motion": "stretches B–O"}, {"frequency_cm-1": 1075, "symmetry": "A′ (⊥ b)", "relative_intensity": 5, "raman_active": true, "kinetic_energy": "B 65%, O 25%", "motion": "stretches B–O"}, {"frequency_cm-1": 1083, "symmetry": "A″ (∥ b)", "relative_intensity": 0, "raman_active": true, "kinetic_energy": "H 47%, B 33%, O 20%", "motion": "stretches B–O"}, {"frequency_cm-1": 1087, "symmetry": "A′ (⊥ b)", "relative_intensity": 2, "raman_active": true, "kinetic_energy": "H 41%, B 36%, O 23%", "motion": "stretches B–O"}, {"frequency_cm-1": 1099, "symmetry": "A″ (∥ b)", "relative_intensity": 2, "raman_active": true, "kinetic_energy": "B 61%, O 30%", "motion": "stretches B–O"}, {"frequency_cm-1": 1112, "symmetry": "A′ (⊥ b)", "relative_intensity": 7, "raman_active": true, "kinetic_energy": "B 59%, O 27%", "motion": "stretches B–O"}, {"frequency_cm-1": 1118, "symmetry": "A″ (∥ b)", "relative_intensity": 5, "raman_active": true, "kinetic_energy": "B 61%, O 29%", "motion": "stretches B–O"}, {"frequency_cm-1": 1207, "symmetry": "A″ (∥ b)", "relative_intensity": 16, "raman_active": true, "kinetic_energy": "B 67%, O 30%", "motion": "stretches B–O"}, {"frequency_cm-1": 1211, "symmetry": "A′ (⊥ b)", "relative_intensity": 34, "raman_active": true, "kinetic_energy": "B 66%, O 30%", "motion": "stretches B–O"}, {"frequency_cm-1": 1262, "symmetry": "A′ (⊥ b)", "relative_intensity": 15, "raman_active": true, "kinetic_energy": "B 63%, O 33%", "motion": "stretches B–O"}, {"frequency_cm-1": 1263, "symmetry": "A″ (∥ b)", "relative_intensity": 5, "raman_active": true, "kinetic_energy": "B 61%, O 30%", "motion": "stretches B–O"}, {"frequency_cm-1": 1300, "symmetry": "A′ (⊥ b)", "relative_intensity": 3, "raman_active": true, "kinetic_energy": "H 80%", "motion": "turns OH groups"}, {"frequency_cm-1": 1308, "symmetry": "A″ (∥ b)", "relative_intensity": 2, "raman_active": true, "kinetic_energy": "H 78%", "motion": "turns OH groups"}, {"frequency_cm-1": 1318, "symmetry": "A′ (⊥ b)", "relative_intensity": 3, "raman_active": true, "kinetic_energy": "H 76%, B 16%", "motion": "turns OH groups"}, {"frequency_cm-1": 1321, "symmetry": "A″ (∥ b)", "relative_intensity": 0, "raman_active": true, "kinetic_energy": "H 73%, B 19%", "motion": "turns OH groups"}, {"frequency_cm-1": 1385, "symmetry": "A′ (⊥ b)", "relative_intensity": 28, "raman_active": true, "kinetic_energy": "B 73%, O 26%", "motion": "stretches B–O"}, {"frequency_cm-1": 1405, "symmetry": "A″ (∥ b)", "relative_intensity": 18, "raman_active": true, "kinetic_energy": "B 72%, O 27%", "motion": "stretches B–O"}, {"frequency_cm-1": 1413, "symmetry": "A′ (⊥ b)", "relative_intensity": 0, "raman_active": true, "kinetic_energy": "B 72%, O 27%", "motion": "stretches B–O"}, {"frequency_cm-1": 1418, "symmetry": "A″ (∥ b)", "relative_intensity": 27, "raman_active": true, "kinetic_energy": "B 71%, O 27%", "motion": "stretches B–O"}, {"frequency_cm-1": 3051, "symmetry": "A′ (⊥ b)", "relative_intensity": 67, "raman_active": true, "kinetic_energy": "H 93%", "motion": "stretches O–H"}, {"frequency_cm-1": 3067, "symmetry": "A″ (∥ b)", "relative_intensity": 8, "raman_active": true, "kinetic_energy": "H 93%", "motion": "stretches O–H"}, {"frequency_cm-1": 3425, "symmetry": "A′ (⊥ b)", "relative_intensity": 23, "raman_active": true, "kinetic_energy": "H 94%", "motion": "stretches O–H"}, {"frequency_cm-1": 3431, "symmetry": "A″ (∥ b)", "relative_intensity": 22, "raman_active": true, "kinetic_energy": "H 94%", "motion": "stretches O–H"}]}, "ground_state": {"method": "r²SCAN", "program": "dft", "energy_above_hull_meV_per_atom": 0, "magnetic_order": "none"}, "notes_on_the_results": {"notes": ["The Born charges, as means over directions and each element's atoms, are 2.68 for Ba, 0.62 for H, 2.30 for B and −1.78 for O. A line's dipole needn't follow from the mean Born charges, since their principal values run from 0.26 to 1.36 for H, from 0.51 to 3.12 for B and from −2.70 to −1.03 for O."]}, "run_times": {"this_property": ["r²SCAN DFPT Γ-point phonons, permittivity and Born charges with their ground state (48 atoms, 18 k-points, further k-points of its own for the field's response): 3.6 min on 16 vCPUs (Intel Xeon)."]}}